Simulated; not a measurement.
{"formula": "C12H6N18ORb2", "space_group": "C2/c", "property": "effective masses", "method": {"name": "r²SCAN+rVV10 without spin–orbit coupling or phonons, as the bare bands' conductivity masses, averaged over each edge's carriers at 300 K", "program": "The DFT code and BoltzTraP2 26.3.1"}, "notes": ["A carrier's mass is the harmonic mean over directions.", "The distance to the next band is the least at one k-point, among the states within 0.1 eV of the edge.", "A density-of-states mass gives the effective density of states at 300 K, and can lie under the conductivity mass where a band isn't parabolic.", "Values are capped at 50 mₑ. A heavier mass is only rough, and the interpolation's noise can make it far too light.", "Coordinates of k are in the reciprocal axes of the conventional cell.", "The remaining notes are on the crystal's structure and ground state.", "The gap in r²SCAN+rVV10 is typically 20 to 30% too narrow, by our tests."], "caution": "Some of these results are doubtful; see the notes after them.", "values": {"electron_mass_mₑ": 17, "electron_masses_by_direction_mₑ": {"along [10−1]": 12, "at 5° from [101]": 15, "along b": 42}, "electron_density_of_states_mass_mₑ": 13, "effective_density_of_conduction_states_at_300_K_per_cm3": 1.2e+21, "conduction_bottom_at": "near k = (0.5, 0, 0)", "distance_to_the_next_conduction_band_eV": 0.0, "hole_mass_mₑ": 25, "hole_masses_by_direction_mₑ": {"along b": 9.7, "along c": "over 50", "normal to the bc plane": "over 50"}, "hole_density_of_states_mass_mₑ": 11, "effective_density_of_valence_states_at_300_K_per_cm3": 9.4e+20, "valence_top_at": "Γ", "distance_to_the_next_valence_band_eV": 0.0}, "structure": {"cell": {"a": 19.989, "b": 5.003, "c": 21.23, "beta": 110.49}, "sites": [["Rb", "8f", 0.0928, 0.1686, 0.2175], ["C", "8f", 0.0206, 0.2833, 0.4528], ["C", "8f", 0.1222, 0.0703, 0.881], ["C", "8f", 0.1393, 0.3385, 0.5159], ["C", "8f", 0.2115, 0.102, 0.6135], ["C", "8f", 0.2289, 0.3646, 0.7949], ["C", "8f", 0.2382, 0.0577, 0.426], ["O", "4e", 0, 0.53, 0.25], ["N", "8f", 0.0378, 0.2021, 0.0643], ["N", "8f", 0.0639, 0.0567, 0.8426], ["N", "8f", 0.0819, 0.3973, 0.465], ["N", "8f", 0.1469, 0.1451, 0.5623], ["N", "8f", 0.1791, 0.3206, 0.747], ["N", "8f", 0.185, 0.1008, 0.9274], ["N", "8f", 0.1984, 0.4848, 0.5226], ["N", "8f", 0.2123, 0.0996, 0.1537], ["N", "8f", 0.2314, 0.2454, 0.3801], ["H", "8f", 0.0253, 0.3481, 0.7863], ["H", "8f", 0.1043, 0.0204, 0.5604], ["H", "8f", 0.1938, 0.365, 0.9873]], "relaxed_in": "r²SCAN+rVV10", "starting_structure": "a measured one from the Crystallography Open Database"}, "ground_state": {"method": "r²SCAN+rVV10", "program": "dft", "energy_above_hull_meV_per_atom": 141, "magnetic_order": "none"}, "notes_on_the_results": {"notes": ["The valence band comes within 0.02 eV of its top at a point near k = (0.5, 0, 0) too.", "Holes, whose edge lies at Γ: 9.69 mₑ along b, 79 along c and 230 normal to the bc plane, with a harmonic mean of 24.9. Their band comes within 0.02 eV of that edge at a point near k = (0.5, 0, 0), where the gap counts as direct. Their density-of-states mass, with all bands and valleys, is 11.2 mₑ. At the edge's own wavevector, the next band lies 0.03 eV lower. Among the states within 0.1 eV of the edge, that vertical distance falls to zero."], "on_the_method": {"known_error": "We have no test on bands as narrow as its electrons' and holes', whose masses depend strongly on the functional, and whose real carriers often hop as small polarons."}}, "run_times": {"this_property": ["r²SCAN+rVV10 single point with band energies, 6 runs (78 atoms, 12 k-points): from 13 s (bands at 1 k-point) to 2.6 min (bands at 320 k-points) on 16 vCPUs (AMD EPYC), summing to 8.5 min.", "BoltzTraP2, band interpolation and Boltzmann transport (78 atoms, 18 bands, 232 irreducible k-points): 4 s on 4 vCPUs (AMD EPYC).", "Together these used 2.3 vCPU-hours."]}}